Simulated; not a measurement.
{"material": "amorphous SiO₂/largely crystalline HfO₂ with an oxide layer of 50% P and 50% U", "family": "dipole layers between amorphous silica and largely crystalline hafnia", "design": {"dopant": "U", "codopant": "P", "share": 50}, "added_cations_1e14_per_cm2": {"P": 3.63, "U": 3.63}, "method": "Learned potentials made this structure. NEP89 quenched the two films, and PET-MAD relaxed them, and then, with every mass set to 25 u, melted the middle of the stack at 5000 K, held it at 3200 K for 4.5 ps, cooled it to 1400 K in 9 ps and then to 100 K, and relaxed it. r²SCAN at 500 eV (PAW, Γ point, dipole correction) then relaxed it for up to 12 steps, towards 0.12 eV/Å. Atoms tagged 0 stayed where the potentials put them, and those tagged 2 moved as one body. The undoped stacks' and crystalline oxides' values were calculated beforehand in the DFT code, with the same PAW files. A threshold shift is the vacuum step of a blank, which is the same stack with a layer of HfO₂, less this stack's. In trials with P alone, no chain of bonds joined the silica to the hafnia in 3 of 16 cells. The shift of such a cell is that of two separate faces with the oxide between them, and not of a bonded gate stack.", "check_against_measurements": "This method missed its check: for six elements, differences between mean shifts were 0.32 V off, where 0.25 was allowed and predicting no change gives 0.44. That supports a large change's direction, and not its size. The other quantities are unchecked. No measured shift was compared for P. No measured shift was compared for U.", "limits": "There is no silicon channel, gate metal or fixed charge, and the layer was put at the interface by hand. The potentials have no explicit long-range electrostatics. PET-MAD's energies favour large dipoles more than r²SCAN's do, so it probably exaggerates differences between layers. The slab's free faces can set its gap. The melt's height is fixed by an assumed volume for each oxide, which the added thickness mostly repeats.", "note": "This is one small glass. Its step scatters from glass to glass by 0.6 to 1.2 V, depending on the layer, so only the mean of many is a prediction. A state's shares are as the DFT code divides it among the atoms, and another division would give other shares.", "zero_of_the_shifts": "The blank only adds HfO₂ to HfO₂, which should shift nothing, yet its vacuum step lies 0.26 ± 0.05 V from that of the stack with no layer, for an unknown cause. So the zero of these shifts is unsure by about that much, and those from the blank were mostly more negative than the measured ones.", "threshold_shift_of_all_cells_V": {"mean": -0.467, "standard_error": 0.073, "cells": 119, "mean_from_the_stack_with_no_layer": -0.19}, "r2SCAN": {"vacuum_step_hafnia_less_silica_eV": -0.905, "slab_gap_eV": 0.827, "highest_filled_state_shares": {"O": 0.96, "Si": 0.0, "Hf": 0.04, "U": 0.0, "P": 0.0}, "lowest_empty_state_shares": {"O": 0.07, "Si": 0.0, "Hf": 0.0, "U": 0.93, "P": 0.0}, "threshold_shift_V": -0.149, "largest_force_left_eV_per_angstrom": 0.109, "dopants": {"P": {"effective_coordination_number": 3.97, "oxygen_bond_angstrom": 1.539, "share_of_its_oxygens_on_Si": 0.12, "share_of_its_oxygens_on_Hf": 0.56}, "U": {"effective_coordination_number": 3.93, "oxygen_bond_angstrom": 1.981, "share_of_its_oxygens_on_Si": 0.21, "share_of_its_oxygens_on_Hf": 0.32}}, "Si_O_Si_bridges": 44, "oxygens_on_one_Si": 8, "O_O_bonds": 0}, "structure_from_the_learned_potentials": {"cell_angstrom": [10.5, 10.5, 31.0], "elements": "O Si O O O Si Si Si Si O O Si O O Si O O Si O O O Si O O O O O Si Si Si O O O O O Si O Si O Si O O O Si Si O O O Si Si O O Si O Si O O O O O O Si O O Si O O O O O O Si Hf O O Hf O Hf O Hf O O Hf O Hf O O O O O Hf Hf Hf O O Hf O O O Hf O Hf O Hf O O O O Hf Hf Hf Hf O Hf O O O Hf O O O O O Hf O Hf O O O O Hf O O O O Hf O O O O O Hf O O O U O O O O O O O O P O O O O O O O O O O U U P P O P U O O", "tags": "000101101000011110101101111000110100010111000001100111101000011001010111222211211122221111112221221122221111221112222112212122111112211121222211111111111111111111111111111111", "positions_angstrom": [[9.705, 2.914, 5.503], [5.353, 4.503, 6.914], [2.316, 9.972, 6.028], [6.21, 3.519, 10.751], [0.91, 6.389, 7.844], [9.114, 5.986, 12.199], [6.593, 9.522, 11.352], [0.956, 6.766, 6.244], [1.359, 6.963, 13.071], [6.154, 0.969, 8.109], [7.594, 1.298, 5.941], [10.492, 2.656, 8.654], [0.578, 3.699, 7.558], [7.445, 8.593, 10.338], [4.852, 2.717, 11.171], [1.546, 7.403, 10.125], [2.506, 9.945, 10.218], [9.18, 1.547, 6.28], [5.547, 10.22, 10.319], [6.654, 5.392, 6.535], [1.27, 3.234, 11.715], [1.527, 8.81, 10.925], [1.204, 1.643, 9.031], [3.418, 9.554, 15.028], [7.692, 5.999, 12.997], [5.197, 1.891, 12.572], [9.547, 4.447, 12.271], [7.882, 5.614, 7.54], [3.874, 9.891, 6.564], [2.011, 6.292, 9.029], [10.242, 6.882, 12.901], [6.349, 6.188, 10.187], [5.508, 2.968, 6.397], [2.057, 5.7, 12.321], [10.183, 0.298, 5.93], [0.75, 9.684, 6.493], [4.953, 0.424, 5.862], [7.661, 7.116, 9.835], [9.308, 1.839, 7.878], [2.312, 4.435, 11.373], [0.217, 9.795, 10.586], [3.779, 3.833, 11.602], [0.666, 5.363, 5.421], [6.073, 1.426, 6.544], [3.725, 6.947, 6.727], [9.153, 5.271, 6.696], [5.13, 4.514, 8.535], [2.166, 4.896, 9.81], [10.175, 3.261, 11.426], [10.303, 4.247, 6.237], [4.221, 5.457, 6.269], [9.981, 3.548, 9.858], [1.169, 0.055, 9.435], [10.046, 0.534, 13.63], [6.316, 4.666, 9.628], [3.804, 10.355, 8.129], [9.377, 1.906, 11.644], [2.442, 7.147, 5.791], [4.506, 8.368, 6.49], [0.769, 9.697, 8.127], [0.193, 8.203, 6.027], [10.36, 0.793, 15.211], [7.746, 10.46, 12.025], [7.91, 7.113, 8.191], [4.909, 0.551, 9.078], [1.794, 8.41, 12.448], [7.689, 4.542, 8.761], [4.326, 1.854, 9.905], [3.37, 6.848, 8.323], [6.026, 10.119, 14.916], [8.903, 6.479, 10.675], [8.731, 0.974, 12.78], [0.866, 6.543, 25.14], [0.857, 2.541, 23.572], [0.866, 5.066, 23.756], [4.364, 1.289, 25.153], [8.963, 1.455, 20.83], [2.844, 10.033, 19.359], [2.615, 5.392, 25.572], [10.479, 1.933, 19.602], [1.719, 7.666, 17.184], [3.285, 5.387, 18.303], [6.113, 3.952, 24.046], [6.116, 0.141, 25.579], [0.862, 1.286, 25.152], [7.862, 10.32, 23.758], [6.494, 1.338, 21.411], [3.064, 3.653, 21.935], [2.616, 8.823, 21.756], [1.393, 6.0, 21.116], [4.575, 2.271, 21.463], [4.827, 6.781, 18.514], [7.864, 6.542, 25.143], [4.36, 7.79, 23.565], [0.864, 10.321, 23.751], [10.099, 5.051, 20.194], [2.612, 2.583, 25.527], [7.859, 2.542, 23.567], [6.11, 9.075, 21.9], [9.849, 4.098, 16.544], [6.116, 7.832, 25.52], [7.863, 1.291, 25.151], [4.365, 10.317, 23.764], [2.614, 3.951, 24.051], [5.936, 4.733, 18.017], [9.423, 10.14, 15.856], [7.51, 9.687, 19.475], [9.528, 6.826, 20.827], [6.113, 9.204, 24.048], [9.613, 9.207, 24.037], [2.616, 6.133, 16.117], [2.768, 4.774, 20.375], [4.31, 8.516, 19.424], [4.364, 6.537, 25.147], [2.607, 7.835, 25.518], [9.606, 2.587, 25.529], [7.859, 7.792, 23.558], [0.539, 7.875, 21.436], [4.406, 6.941, 14.044], [9.615, 5.397, 25.57], [4.363, 5.066, 23.757], [3.917, 4.38, 15.906], [9.614, 7.838, 25.508], [4.426, 8.041, 21.449], [4.36, 2.538, 23.567], [2.612, 9.203, 24.043], [7.808, 4.476, 19.827], [6.222, 2.261, 16.31], [9.469, 3.997, 21.854], [9.414, 0.699, 18.237], [7.781, 10.193, 21.306], [9.615, 0.143, 25.568], [6.114, 5.391, 25.571], [2.455, 2.63, 17.742], [1.288, 8.318, 19.497], [7.75, 3.027, 21.464], [2.609, 0.14, 25.571], [9.823, 3.461, 18.454], [7.863, 5.07, 23.755], [0.866, 7.792, 23.554], [6.111, 2.583, 25.522], [9.612, 3.954, 24.051], [5.989, 3.793, 21.94], [9.584, 9.309, 21.894], [7.764, 1.788, 13.827], [5.326, 8.356, 14.633], [1.232, 0.5, 19.759], [5.836, 8.77, 12.553], [3.783, 1.495, 15.502], [7.053, 8.669, 16.891], [8.359, 5.348, 17.554], [6.812, 6.687, 19.052], [6.32, 4.227, 14.203], [0.428, 6.09, 18.586], [2.95, 0.227, 15.855], [1.082, 4.869, 16.241], [9.844, 8.232, 17.928], [4.291, 3.252, 19.646], [8.623, 4.799, 15.007], [6.792, 6.573, 15.173], [3.101, 10.459, 17.374], [1.457, 0.487, 15.525], [1.122, 3.59, 20.125], [4.38, 7.273, 16.672], [10.045, 2.276, 15.74], [4.108, 3.384, 17.551], [5.846, 2.04, 14.504], [0.65, 7.561, 18.256], [7.284, 5.292, 18.594], [4.308, 6.237, 20.619], [7.336, 5.381, 14.423], [8.302, 9.814, 17.567], [1.79, 6.951, 14.583], [3.916, 0.639, 20.524]]}, "structure_after_r2SCAN": {"cell_angstrom": [10.5, 10.5, 31.0], "elements": "O Si O O O Si Si Si Si O O Si O O Si O O Si O O O Si O O O O O Si Si Si O O O O O Si O Si O Si O O O Si Si O O O Si Si O O Si O Si O O O O O O Si O O Si O O O O O O Si Hf O O Hf O Hf O Hf O O Hf O Hf O O O O O Hf Hf Hf O O Hf O O O Hf O Hf O Hf O O O O Hf Hf Hf Hf O Hf O O O Hf O O O O O Hf O Hf O O O O Hf O O O O Hf O O O O O Hf O O O U O O O O O O O O P O O O O O O O O O O U U P P O P U O O", "tags": "000101101000011110101101111000110100010111000001100111101000011001010111222211211122221111112221221122221111221112222112212122111112211121222211111111111111111111111111111111", "positions_angstrom": [[9.705, 2.914, 5.503], [5.353, 4.503, 6.914], [2.316, 9.972, 6.028], [6.172, 3.535, 10.766], [0.91, 6.389, 7.844], [9.032, 5.987, 12.174], [6.54, 9.531, 11.388], [0.956, 6.766, 6.244], [1.236, 6.965, 13.067], [6.154, 0.969, 8.109], [7.594, 1.298, 5.941], [10.492, 2.656, 8.654], [0.578, 3.699, 7.558], [7.398, 8.569, 10.415], [4.796, 2.749, 11.152], [1.544, 7.409, 10.118], [2.482, 9.947, 10.237], [9.18, 1.547, 6.28], [5.508, 10.208, 10.332], [6.654, 5.392, 6.535], [1.224, 3.223, 11.719], [1.487, 8.809, 10.922], [1.204, 1.643, 9.031], [3.235, 9.588, 15.266], [7.557, 5.985, 12.886], [5.071, 1.905, 12.558], [9.512, 4.465, 12.269], [7.882, 5.614, 7.54], [3.874, 9.891, 6.564], [2.011, 6.292, 9.029], [10.116, 6.916, 12.902], [6.326, 6.19, 10.168], [5.508, 2.968, 6.397], [1.937, 5.699, 12.322], [10.183, 0.298, 5.93], [0.75, 9.684, 6.493], [4.953, 0.424, 5.862], [7.636, 7.123, 9.828], [9.308, 1.839, 7.878], [2.243, 4.444, 11.374], [0.184, 9.798, 10.572], [3.725, 3.867, 11.587], [0.666, 5.363, 5.421], [6.073, 1.426, 6.544], [3.725, 6.947, 6.727], [9.153, 5.271, 6.696], [5.13, 4.514, 8.535], [2.12, 4.892, 9.81], [10.127, 3.264, 11.433], [10.303, 4.247, 6.237], [4.221, 5.457, 6.269], [9.952, 3.528, 9.86], [1.155, 0.054, 9.436], [9.877, 0.573, 13.709], [6.312, 4.665, 9.625], [3.804, 10.355, 8.129], [9.299, 1.936, 11.689], [2.442, 7.147, 5.791], [4.506, 8.368, 6.49], [0.769, 9.697, 8.127], [0.193, 8.203, 6.027], [10.111, 0.805, 15.303], [7.669, 10.497, 12.046], [7.91, 7.113, 8.191], [4.909, 0.551, 9.078], [1.707, 8.404, 12.455], [7.689, 4.542, 8.761], [4.314, 1.862, 9.886], [3.37, 6.848, 8.323], [5.747, 10.476, 14.776], [8.882, 6.46, 10.64], [8.601, 1.04, 12.818], [0.394, 6.522, 25.184], [0.386, 2.519, 23.616], [0.394, 5.045, 23.8], [3.892, 1.268, 25.197], [8.478, 1.414, 20.856], [2.345, 9.945, 19.573], [2.144, 5.371, 25.616], [10.013, 1.957, 19.67], [1.144, 7.675, 17.24], [2.778, 5.337, 18.37], [5.641, 3.931, 24.09], [5.644, 0.119, 25.623], [0.39, 1.264, 25.196], [7.39, 10.298, 23.802], [6.01, 1.297, 21.437], [2.594, 3.632, 21.997], [2.149, 8.783, 21.721], [0.93, 6.013, 21.065], [4.096, 2.231, 21.543], [4.38, 6.718, 18.59], [7.392, 6.52, 25.187], [3.888, 7.768, 23.609], [0.392, 10.3, 23.795], [9.641, 5.046, 20.268], [2.141, 2.561, 25.571], [7.387, 2.521, 23.611], [5.653, 9.03, 21.919], [9.439, 4.088, 16.598], [5.644, 7.811, 25.564], [7.391, 1.269, 25.195], [3.893, 10.296, 23.808], [2.142, 3.929, 24.095], [5.372, 4.618, 18.172], [9.042, 10.212, 15.877], [7.064, 9.714, 19.416], [9.016, 6.756, 21.026], [5.642, 9.182, 24.092], [9.141, 9.185, 24.081], [2.163, 6.169, 16.262], [2.31, 4.739, 20.442], [3.857, 8.45, 19.49], [3.892, 6.515, 25.192], [2.136, 7.814, 25.562], [9.134, 2.565, 25.573], [7.388, 7.77, 23.602], [0.026, 7.845, 21.502], [4.156, 7.234, 13.975], [9.143, 5.376, 25.614], [3.891, 5.044, 23.801], [3.443, 4.375, 15.983], [9.142, 7.816, 25.552], [3.981, 7.973, 21.508], [3.888, 2.517, 23.611], [2.14, 9.182, 24.087], [7.338, 4.439, 19.838], [6.091, 2.329, 16.266], [8.997, 3.945, 21.878], [8.867, 0.843, 18.229], [7.3, 10.156, 21.308], [9.143, 0.121, 25.612], [5.642, 5.369, 25.615], [1.858, 2.659, 17.758], [0.67, 8.323, 19.544], [7.274, 2.981, 21.514], [2.137, 0.119, 25.615], [9.399, 3.498, 18.517], [7.391, 5.048, 23.799], [0.394, 7.77, 23.598], [5.639, 2.562, 25.566], [9.14, 3.933, 24.096], [5.515, 3.757, 21.969], [9.098, 9.306, 21.92], [7.589, 1.882, 13.805], [5.16, 8.509, 14.685], [0.75, 0.516, 19.674], [5.79, 8.824, 12.639], [3.487, 1.532, 15.803], [6.512, 8.849, 16.693], [7.723, 5.106, 17.427], [6.397, 6.627, 18.948], [6.108, 4.302, 14.16], [-0.348, 6.186, 18.578], [2.674, 0.236, 16.089], [0.634, 4.926, 16.345], [9.29, 8.408, 17.902], [3.701, 3.108, 19.665], [8.403, 4.899, 14.958], [6.555, 6.69, 14.988], [2.754, 10.449, 17.6], [1.176, 0.43, 15.688], [0.664, 3.579, 20.199], [3.979, 7.176, 16.742], [9.78, 2.29, 15.806], [3.549, 3.323, 17.592], [5.661, 2.121, 14.493], [0.032, 7.629, 18.278], [6.78, 5.174, 18.584], [3.88, 6.169, 20.69], [7.141, 5.455, 14.32], [7.802, 9.967, 17.511], [1.625, 6.921, 14.591], [3.392, 0.563, 20.726]]}, "run_times": ["melt and quench of 2 cells with the learned potential PET-MAD, 64 runs (174 atoms): 2,369 to 5,615 s each on 4 vCPUs (AMD EPYC, Intel Xeon).", "r²SCAN relaxation, 128 runs (174 atoms): 483 to 8,116 s each on 16 vCPUs (AMD EPYC, Intel Xeon).", "HSE06 single point, 4 runs (174 atoms): 619 to 844 s each on 16 vCPUs (AMD EPYC)."]}